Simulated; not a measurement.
{"material": "Pd₂As on 6H-SiC(000-1)", "family": "contacts to silicon carbide", "design": {"semiconductor": "6H-SiC", "face": "(000-1)", "contact": "Pd2As"}, "name": "Pd₂As on 6H-SiC(000-1)", "semiconductor": "6H-SiC", "semiconductor_face": "(000-1)", "contact": "Pd2As", "contact_structure": "relaxed from COD 9012381", "contact_space_group": "Cmc2_1", "spin": "none, so any magnetic order is left out", "terminating_element": null, "segregated_element": null, "method": "Periodic cells of alternating semiconductor and contact, each with two interfaces and its own orientation of the contact, which takes the strain. The learned potential PET-MAD chose each cell's endings and arrangement. Our DFT code then relaxed all but the semiconductor's middle in r²SCAN (PAW, 480 eV). A barrier joins r²SCAN's Fermi level to the bulk's HSE06 band edges through the electrostatic potential in that middle, with spin–orbit coupling in the valence edge. It is the named face's, and the interface energy is the mean of that face's and the opposite one's. The interface energy is against the bulk semiconductor and the strained contact, whose strain energy is the learned potential's, at the chemical potentials given, which are in the middle of any range that is left free, and against the pure element for any added atoms. That with no reservoir has each cell at the potentials that favour it least, of those that the two crystals allow. A relaxation has settled once its forces are under 0.12 eV/Å and the next step promises under 0.03 eV, or once they are under 0.35 eV/Å and two steps have gained under 0.03 eV.", "check_against_measurements": {"summary": "This method failed its comparison with measurements on such contacts. Against 8 published barriers of cleanly laid or reacted contacts on bare 6H-SiC, it was 0.39 eV off (root mean square), and 0.18 eV too high on average. Seven more, on oxygen-covered 3C-SiC, were 0.71 eV too low. Over all 15, the difference between two contacts was 0.51 eV off, which is worse than the 0.41 eV of predicting none, and had the right sign in only 12 of 23 pairs that differ by 0.2 eV or more. Most compounds, and interface energies, are unchecked. The calculated gaps are 0.11 to 0.14 eV under the measured ones in Hara's thesis (Kyoto University). So these values are this method's, and aren't known to be a real contact's.", "properties": {}}, "notes": ["with one cell, the barrier is that of the arrangement found, and another search could give a different one", "on this polar face the barrier is rough, as the potential's slope in the semiconductor's middle is followed in a straight line to the face", "arsenic's chemical potential is against its layers as r²SCAN relaxed them, which lie much further apart than in grey arsenic", "every interface is clean and at 0 K; the search lets the outer 3 to 4 Å of each crystal mix, which for a reactive metal can take up most or all of the contact, as that may be only 11 Å thick", "the search is short and can miss the lowest arrangement, and the barriers have no image lowering or band bending", "the k-mesh is shifted to leave out the zone's centre, so states at a band's very edge aren't sampled; a negative barrier means that the Fermi level lies in the band, and its size is rough", "VASP supplied the band edges' small steps from the k-mesh to the true extrema, and the spin–orbit shift", "the search could add or remove outer atoms, so the element that meets the contact needn't be the one that usually ends this face"], "electron_barrier_eV": 0.78, "hole_barrier_eV": 2.13, "hse06_band_gap_eV": 2.91, "interface_energy_J_per_m2": 0.95, "interface_energy_with_no_reservoir_J_per_m2": 1.58, "values_are": "means over the cells", "cells_without_a_result": 0, "barrier_standard_error_eV": 0.27, "barrier_standard_error_is": "from the 0.27 eV by which such a contact's cells usually scatter", "chemical_potentials_against_the_elements_eV": {"Si": -0.36, "C": -0.36, "Pd": -0.28, "As": -0.57}, "cells": [{"contact_face": "(010)", "contact_strains_percent": [4.8, -6.4], "area_angstrom2": 65.6, "formula": "C72As27Pd61Si81", "electron_barrier_eV": 0.78, "hole_barrier_eV": 2.13, "interface_energy_J_per_m2": 0.95, "rough_electron_barrier_at_the_opposite_face_eV": 1.19, "k_mesh": [4, 4, 1], "largest_force_eV_per_angstrom": 0.162, "relaxation_settled": true, "thickest_mixed_layer_angstrom": 0.1, "contact_atoms": 88, "contact_atoms_over_3.6_angstrom_from_the_semiconductors": 69, "structure_from_the_learned_potential": {"lattice_angstrom": [[6.153, 0.0, 0.0], [0.0, 10.658, 0.0], [2.298, -0.384, 46.298]], "species": ["As", "As", "As", "Pd", "Pd", "Pd", "Pd", "Pd", "Pd", "Pd", "As", "Pd", "Pd", "As", "Pd", "Pd", "Pd", "As", "Si", "Si", "Si", "Si", "Si", "Si", "Si", "Si", "Si", "C", "C", "C", "C", "C", "C", "C", "C", "Si", "Si", "Si", "Si", "Si", "Si", "Si", "Si", "C", "C", "C", "C", "C", "C", "C", "C", "Si", "Si", "Si", "Si", "Si", "Si", "Si", "Si", "C", "C", "C", "C", "C", "C", "C", "C", "Si", "Si", "Si", "Si", "Si", "Si", "Si", "Si", "C", "C", "C", "C", "C", "C", "C", "C", "Si", "Si", "Si", "Si", "Si", "Si", "Si", "Si", "C", "C", "C", "C", "C", "C", "C", "C", "Si", "Si", "Si", "Si", "Si", "Si", "Si", "Si", "C", "C", "C", "C", "C", "C", "C", "C", "Si", "Si", "Si", "Si", "Si", "Si", "Si", "Si", "C", "C", "C", "C", "C", "C", "C", "C", "Si", "Si", "Si", "Si", "Si", "Si", "Si", "Si", "C", "C", "C", "C", "C", "C", "C", "C", "Si", "Si", "Si", "Si", "Si", "Si", "Si", "Si", "C", "C", "C", "C", "C", "C", "C", "C", "Si", "Si", "Si", "Si", "Si", "Si", "Si", "Si", "Pd", "Pd", "Pd", "Pd", "Pd", "Pd", "Pd", "Pd", "Pd", "Pd", "As", "As", "Pd", "As", "Pd", "Pd", "Pd", "Pd", "Pd", "As", "As", "As", "Pd", "Pd", "Pd", "Pd", "Pd", "Pd", "Pd", "Pd", "Pd", "As", "As", "As", "As", "As", "As", "Pd", "Pd", "Pd", "Pd", "Pd", "Pd", "Pd", "Pd", "Pd", "As", "As", "As", "Pd", "Pd", "Pd", "Pd", "Pd", "Pd", "As", "As", "As", "Pd", "Pd", "Pd", "Pd", "Pd", "Pd", "Pd", "Pd", "Pd", "As", "As", "As"], "cartesian_positions_angstrom": [[0.934, 10.227, -16.015], [1.438, 6.562, -15.638], [1.552, 2.773, -15.689], [2.81, 8.717, -15.276], [4.678, 0.298, -15.223], [5.801, 8.261, -15.134], [0.164, 4.583, -14.775], [3.802, 6.131, -14.598], [3.804, 3.118, -14.624], [2.178, 0.794, -14.2], [5.913, 0.27, -13.1], [0.158, 2.574, -12.775], [4.321, 9.172, -12.794], [4.776, 4.64, -12.7], [2.043, 4.699, -12.693], [1.446, 9.236, -12.784], [0.012, 6.79, -12.732], [2.727, 7.181, -12.594], [2.625, 2.434, -12.632], [0.014, 1.813, -10.478], [4.582, 9.721, -10.474], [1.521, 9.732, -10.452], [0.002, 7.082, -10.418], [3.085, 1.801, -10.416], [1.588, 4.461, -10.388], [4.63, 4.453, -10.287], [3.064, 7.105, -10.273], [4.625, 0.882, -9.871], [1.534, 0.883, -9.844], [6.13, 8.868, -9.796], [0.033, 3.571, -9.76], [3.056, 8.888, -9.737], [4.614, 6.223, -9.73], [1.528, 6.214, -9.705], [3.103, 3.556, -9.711], [4.622, 0.887, -7.928], [1.536, 0.888, -7.916], [6.146, 8.879, -7.894], [0.013, 3.553, -7.859], [3.069, 8.892, -7.857], [1.529, 6.217, -7.831], [3.085, 3.556, -7.834], [4.616, 6.222, -7.831], [6.153, 10.66, -7.286], [3.079, 0.016, -7.278], [4.628, 2.655, -7.26], [1.544, 2.658, -7.256], [4.612, 8.001, -7.244], [1.529, 8.001, -7.243], [6.15, 5.324, -7.226], [3.075, 5.332, -7.225], [6.152, 5.328, -5.335], [1.535, 7.999, -5.348], [-0.001, 0.003, -5.37], [1.54, 2.658, -5.352], [3.078, 5.331, -5.336], [4.616, 8.0, -5.347], [3.08, 10.665, -5.367], [4.621, 2.658, -5.354], [4.615, 6.222, -4.715], [6.153, 8.89, -4.724], [4.616, 0.887, -4.728], [6.156, 3.548, -4.722], [1.537, 6.22, -4.717], [3.076, 8.888, -4.726], [1.539, 0.885, -4.73], [3.079, 3.548, -4.725], [4.615, 6.217, -2.831], [6.153, 8.882, -2.831], [4.615, 0.888, -2.831], [6.153, 3.553, -2.831], [1.538, 6.217, -2.831], [3.077, 8.882, -2.831], [1.538, 0.888, -2.831], [3.077, 3.553, -2.831], [3.077, 7.105, -2.204], [4.615, 9.77, -2.204], [3.077, 1.776, -2.204], [4.615, 4.441, -2.204], [6.153, 7.105, -2.204], [1.538, 9.77, -2.204], [6.153, 1.776, -2.204], [1.538, 4.441, -2.204], [3.077, 7.105, -0.317], [4.615, 9.77, -0.317], [3.077, 1.776, -0.317], [4.615, 4.441, -0.317], [6.153, 7.105, -0.317], [1.538, 9.77, -0.317], [6.153, 1.776, -0.317], [1.538, 4.441, -0.317], [6.153, 5.329, 0.307], [1.538, 7.993, 0.307], [0.0, 0.0, 0.307], [1.538, 2.664, 0.307], [3.077, 5.329, 0.307], [4.615, 7.993, 0.307], [3.077, 10.658, 0.307], [4.615, 2.664, 0.307], [6.153, 5.329, 2.2], [1.538, 7.993, 2.2], [0.0, 0.0, 2.2], [1.538, 2.664, 2.2], [3.077, 5.329, 2.2], [4.615, 7.993, 2.2], [3.077, 10.658, 2.2], [4.615, 2.664, 2.2], [3.077, 7.105, 2.831], [4.615, 9.77, 2.831], [3.077, 1.776, 2.831], [4.615, 4.441, 2.831], [6.153, 7.105, 2.831], [1.538, 9.77, 2.831], [6.153, 1.776, 2.831], [1.538, 4.441, 2.831], [3.077, 7.102, 4.717], [4.615, 9.767, 4.715], [3.077, 1.774, 4.716], [4.615, 4.44, 4.714], [6.154, 7.103, 4.716], [1.538, 9.767, 4.715], [6.154, 1.775, 4.716], [1.538, 4.44, 4.716], [4.617, 6.214, 5.349], [6.153, 8.88, 5.347], [4.616, 0.885, 5.348], [6.153, 3.553, 5.347], [1.538, 6.215, 5.351], [3.076, 8.879, 5.347], [1.538, 0.885, 5.348], [3.077, 3.551, 5.345], [3.076, 3.549, 7.224], [0.0, 8.882, 7.227], [3.077, 8.879, 7.227], [6.152, 3.554, 7.228], [4.617, 0.884, 7.229], [4.618, 6.213, 7.23], [1.538, 0.884, 7.23], [1.538, 6.214, 7.234], [1.533, 2.664, 7.861], [3.079, 5.322, 7.858], [3.078, 10.653, 7.862], [4.619, 7.992, 7.86], [4.616, 2.662, 7.862], [1.535, 7.994, 7.864], [0.001, 10.655, 7.875], [0.001, 5.325, 7.879], [1.533, 2.659, 9.742], [3.084, 5.325, 9.741], [3.08, 10.646, 9.746], [4.615, 7.987, 9.741], [4.609, 2.657, 9.744], [1.543, 7.995, 9.749], [0.004, 0.002, 9.766], [0.003, 5.34, 9.772], [1.544, 0.886, 10.377], [3.07, 3.547, 10.374], [1.553, 6.22, 10.372], [4.614, 0.882, 10.384], [3.084, 8.874, 10.385], [4.614, 6.218, 10.384], [6.144, 3.55, 10.404], [6.148, 8.878, 10.417], [1.816, 1.024, 12.241], [3.037, 3.231, 12.23], [1.821, 6.372, 12.23], [3.124, 8.545, 12.254], [4.42, 0.924, 12.26], [6.081, 3.643, 12.273], [6.091, 9.003, 12.291], [4.374, 6.343, 12.271], [0.044, 5.554, 13.531], [0.087, 0.205, 13.638], [3.092, 10.365, 13.734], [4.66, 2.662, 13.802], [3.044, 5.042, 13.756], [1.403, 8.116, 13.832], [1.356, 2.766, 13.867], [4.77, 8.054, 13.974], [4.566, 0.752, 15.871], [5.007, 4.496, 15.795], [1.324, 4.776, 15.733], [0.86, 1.164, 16.018], [2.765, 6.847, 15.971], [0.369, 8.001, 16.138], [2.205, 9.752, 16.293], [2.737, 2.819, 16.328], [5.765, 2.627, 17.758], [5.402, 6.412, 17.756], [5.771, 9.794, 17.809], [3.92, 0.956, 18.179], [3.971, 4.428, 18.007], [3.826, 8.313, 17.737], [1.582, 0.901, 18.662], [1.551, 4.773, 18.186], [1.586, 7.784, 18.442], [3.265, 2.889, 19.87], [3.419, 6.112, 19.957], [3.266, 9.593, 19.859], [5.349, 0.871, 20.163], [5.609, 4.36, 20.023], [5.511, 8.005, 20.086], [0.954, 2.564, 20.651], [0.992, 6.21, 20.345], [0.927, 9.794, 20.605], [4.064, 0.982, 22.316], [4.021, 4.595, 22.013], [3.993, 8.01, 22.039], [2.468, 2.823, 22.638], [2.254, 6.31, 22.53], [2.454, 9.816, 22.62], [0.351, 1.004, 22.731], [0.188, 4.39, 22.798], [0.184, 8.239, 22.789], [4.66, 2.572, 24.28], [4.623, 6.318, 24.003], [4.679, 10.044, 24.25], [0.868, 2.77, 24.68], [0.808, 6.334, 24.56], [0.878, 9.804, 24.667], [2.509, 0.967, 25.076], [2.613, 4.574, 24.933], [2.659, 8.057, 24.956], [5.629, 4.557, 26.17], [5.526, 8.037, 26.272], [5.677, 1.027, 26.516], [3.888, 2.846, 26.646], [3.858, 6.217, 26.61], [3.891, 9.877, 26.602], [1.535, 2.935, 27.127], [1.475, 6.32, 26.992], [1.534, 9.725, 27.111], [3.038, 4.69, 28.717], [3.239, 7.893, 28.602], [3.208, 1.05, 28.507], [5.34, 2.984, 28.714], [5.409, 6.092, 28.701], [5.33, 9.836, 28.674], [0.811, 4.481, 29.651], [0.778, 7.976, 28.902], [0.769, 1.064, 28.825]]}, "structure_relaxed_in_r2scan": {"lattice_angstrom": [[6.153, 0.0, 0.0], [0.0, 10.658, 0.0], [2.503, -0.445, 46.303]], "species": ["As", "As", "As", "Pd", "Pd", "Pd", "Pd", "Pd", "Pd", "Pd", "As", "Pd", "Pd", "As", "Pd", "Pd", "Pd", "As", "Si", "Si", "Si", "Si", "Si", "Si", "Si", "Si", "Si", "C", "C", "C", "C", "C", "C", "C", "C", "Si", "Si", "Si", "Si", "Si", "Si", "Si", "Si", "C", "C", "C", "C", "C", "C", "C", "C", "Si", "Si", "Si", "Si", "Si", "Si", "Si", "Si", "C", "C", "C", "C", "C", "C", "C", "C", "Si", "Si", "Si", "Si", "Si", "Si", "Si", "Si", "C", "C", "C", "C", "C", "C", "C", "C", "Si", "Si", "Si", "Si", "Si", "Si", "Si", "Si", "C", "C", "C", "C", "C", "C", "C", "C", "Si", "Si", "Si", "Si", "Si", "Si", "Si", "Si", "C", "C", "C", "C", "C", "C", "C", "C", "Si", "Si", "Si", "Si", "Si", "Si", "Si", "Si", "C", "C", "C", "C", "C", "C", "C", "C", "Si", "Si", "Si", "Si", "Si", "Si", "Si", "Si", "C", "C", "C", "C", "C", "C", "C", "C", "Si", "Si", "Si", "Si", "Si", "Si", "Si", "Si", "C", "C", "C", "C", "C", "C", "C", "C", "Si", "Si", "Si", "Si", "Si", "Si", "Si", "Si", "Pd", "Pd", "Pd", "Pd", "Pd", "Pd", "Pd", "Pd", "Pd", "Pd", "As", "As", "Pd", "As", "Pd", "Pd", "Pd", "Pd", "Pd", "As", "As", "As", "Pd", "Pd", "Pd", "Pd", "Pd", "Pd", "Pd", "Pd", "Pd", "As", "As", "As", "As", "As", "As", "Pd", "Pd", "Pd", "Pd", "Pd", "Pd", "Pd", "Pd", "Pd", "As", "As", "As", "Pd", "Pd", "Pd", "Pd", "Pd", "Pd", "As", "As", "As", "Pd", "Pd", "Pd", "Pd", "Pd", "Pd", "Pd", "Pd", "Pd", "As", "As", "As"], "cartesian_positions_angstrom": [[1.147, 10.22, -15.873], [1.39, 6.576, -15.57], [1.489, 2.654, -15.493], [2.99, 8.64, -15.315], [5.112, 0.659, -15.369], [5.856, 8.381, -15.134], [0.08, 4.593, -14.971], [3.807, 6.057, -14.47], [3.778, 3.216, -14.599], [2.606, 0.728, -14.146], [5.769, 0.103, -13.064], [0.236, 2.367, -12.832], [4.212, 9.068, -12.73], [5.084, 4.619, -12.734], [1.726, 4.653, -12.722], [1.49, 9.29, -12.809], [0.02, 6.91, -12.747], [2.634, 7.085, -12.562], [2.665, 2.492, -12.623], [0.016, 1.807, -10.485], [4.583, 9.72, -10.457], [1.533, 9.736, -10.462], [-0.004, 7.087, -10.411], [3.083, 1.8, -10.407], [1.564, 4.458, -10.397], [4.62, 4.449, -10.335], [3.046, 7.092, -10.276], [4.624, 0.876, -9.851], [1.536, 0.877, -9.836], [6.139, 8.871, -9.787], [0.009, 3.564, -9.758], [3.053, 8.875, -9.726], [4.608, 6.216, -9.739], [1.514, 6.209, -9.692], [3.09, 3.561, -9.725], [4.616, 0.885, -7.924], [1.534, 0.88, -7.919], [6.145, 8.876, -7.89], [-0.001, 3.551, -7.871], [3.064, 8.884, -7.857], [1.523, 6.212, -7.832], [3.081, 3.554, -7.852], [4.612, 6.216, -7.845], [6.149, 10.655, -7.274], [3.075, 0.008, -7.266], [4.619, 2.651, -7.251], [1.537, 2.653, -7.258], [4.608, 7.994, -7.238], [1.525, 7.994, -7.23], [6.142, 5.319, -7.219], [3.073, 5.327, -7.221], [6.149, 5.323, -5.338], [1.533, 7.995, -5.346], [-0.002, -0.001, -5.369], [1.537, 2.657, -5.359], [3.075, 5.327, -5.339], [4.612, 7.994, -5.348], [3.076, 10.663, -5.365], [4.616, 2.655, -5.358], [4.614, 6.218, -4.71], [6.15, 8.884, -4.717], [4.615, 0.884, -4.722], [6.153, 3.546, -4.716], [1.535, 6.217, -4.711], [3.074, 8.886, -4.719], [1.536, 0.885, -4.723], [3.076, 3.548, -4.718], [4.615, 6.217, -2.831], [6.153, 8.882, -2.831], [4.615, 0.888, -2.831], [6.153, 3.553, -2.831], [1.538, 6.217, -2.831], [3.077, 8.882, -2.831], [1.538, 0.888, -2.831], [3.077, 3.553, -2.831], [3.077, 7.105, -2.204], [4.615, 9.77, -2.204], [3.077, 1.776, -2.204], [4.615, 4.441, -2.204], [6.153, 7.105, -2.204], [1.538, 9.77, -2.204], [6.153, 1.776, -2.204], [1.538, 4.441, -2.204], [3.077, 7.105, -0.317], [4.615, 9.77, -0.317], [3.077, 1.776, -0.317], [4.615, 4.441, -0.317], [6.153, 7.105, -0.317], [1.538, 9.77, -0.317], [6.153, 1.776, -0.317], [1.538, 4.441, -0.317], [6.153, 5.329, 0.307], [1.538, 7.993, 0.307], [0.0, 0.0, 0.307], [1.538, 2.664, 0.307], [3.077, 5.329, 0.307], [4.615, 7.993, 0.307], [3.077, 10.658, 0.307], [4.615, 2.664, 0.307], [6.153, 5.329, 2.2], [1.538, 7.993, 2.2], [0.0, 0.0, 2.2], [1.538, 2.664, 2.2], [3.077, 5.329, 2.2], [4.615, 7.993, 2.2], [3.077, 10.658, 2.2], [4.615, 2.664, 2.2], [3.077, 7.105, 2.831], [4.615, 9.77, 2.831], [3.077, 1.776, 2.831], [4.615, 4.441, 2.831], [6.153, 7.105, 2.831], [1.538, 9.77, 2.831], [6.153, 1.776, 2.831], [1.538, 4.441, 2.831], [3.079, 7.103, 4.718], [4.617, 9.768, 4.717], [3.079, 1.773, 4.718], [4.617, 4.439, 4.716], [6.156, 7.104, 4.718], [1.54, 9.768, 4.717], [6.156, 1.774, 4.719], [1.54, 4.44, 4.717], [4.618, 6.214, 5.347], [6.156, 8.88, 5.346], [4.618, 0.884, 5.348], [6.155, 3.551, 5.347], [1.54, 6.215, 5.349], [3.079, 8.878, 5.346], [1.541, 0.884, 5.35], [3.079, 3.549, 5.344], [3.08, 3.547, 7.228], [0.004, 8.882, 7.232], [3.081, 8.878, 7.232], [6.157, 3.552, 7.233], [4.622, 0.88, 7.236], [4.623, 6.211, 7.233], [1.542, 0.881, 7.239], [1.54, 6.213, 7.238], [1.539, 2.66, 7.859], [3.083, 5.32, 7.854], [3.084, 10.649, 7.864], [4.623, 7.99, 7.858], [4.619, 2.658, 7.855], [1.539, 7.994, 7.862], [0.006, 10.651, 7.876], [0.004, 5.323, 7.872], [1.544, 2.658, 9.748], [3.088, 5.325, 9.743], [3.092, 10.649, 9.759], [4.619, 7.986, 9.746], [4.616, 2.654, 9.742], [1.545, 7.996, 9.753], [0.01, 0.006, 9.78], [0.004, 5.337, 9.776], [1.56, 0.888, 10.382], [3.081, 3.543, 10.378], [1.557, 6.222, 10.361], [4.624, 0.89, 10.394], [3.089, 8.868, 10.39], [4.614, 6.22, 10.383], [6.15, 3.552, 10.388], [6.15, 8.884, 10.42], [1.792, 0.972, 12.251], [3.096, 3.299, 12.247], [1.791, 6.362, 12.218], [3.119, 8.558, 12.263], [4.456, 0.94, 12.284], [6.081, 3.614, 12.254], [6.097, 9.007, 12.301], [4.4, 6.296, 12.272], [0.053, 5.511, 13.543], [0.084, 0.178, 13.68], [3.106, 10.37, 13.735], [4.67, 2.695, 13.85], [3.008, 5.094, 13.777], [1.412, 8.083, 13.82], [1.415, 2.74, 13.781], [4.741, 8.009, 13.947], [4.556, 0.754, 15.901], [4.932, 4.581, 15.836], [1.248, 4.735, 15.716], [0.836, 1.178, 16.013], [2.643, 6.819, 16.052], [0.341, 8.021, 16.119], [2.172, 9.742, 16.286], [2.713, 2.801, 16.275], [5.69, 2.701, 17.722], [5.353, 6.507, 17.773], [5.68, 9.759, 17.879], [3.9, 1.052, 18.187], [3.897, 4.488, 18.027], [3.712, 8.312, 17.766], [1.542, 1.008, 18.503], [1.484, 4.827, 18.126], [1.5, 7.842, 18.59], [3.241, 2.928, 19.91], [3.305, 6.067, 19.94], [3.29, 9.793, 19.781], [5.395, 0.961, 20.168], [5.577, 4.449, 19.969], [5.346, 7.993, 20.215], [0.918, 2.663, 20.682], [0.916, 6.275, 20.536], [0.902, 9.779, 20.337], [4.02, 0.954, 22.257], [4.009, 4.542, 21.966], [3.975, 8.074, 22.31], [2.482, 2.784, 22.68], [2.36, 6.236, 22.595], [2.308, 9.87, 22.46], [0.252, 1.126, 22.831], [0.191, 4.368, 22.729], [0.22, 8.018, 22.837], [4.636, 2.756, 24.394], [4.647, 6.14, 24.19], [4.644, 9.94, 24.151], [0.85, 2.792, 24.702], [0.832, 6.273, 24.598], [0.848, 9.81, 24.557], [2.521, 0.955, 24.972], [2.553, 4.537, 25.022], [2.622, 8.071, 24.827], [5.614, 4.535, 26.469], [5.518, 8.046, 26.297], [5.731, 0.979, 26.379], [3.915, 2.747, 26.757], [3.874, 6.226, 26.626], [3.912, 9.906, 26.575], [1.571, 2.854, 27.154], [1.485, 6.389, 26.984], [1.576, 9.716, 26.996], [3.135, 4.747, 28.617], [3.333, 7.893, 28.488], [3.206, 0.941, 28.66], [5.344, 2.887, 28.816], [5.517, 6.178, 28.842], [5.384, 9.798, 28.627], [0.879, 4.435, 29.574], [0.92, 8.028, 28.919], [0.779, 1.015, 28.688]]}}], "notes_on_the_results": {"notes": ["the search could add or remove atoms at the chemical potentials given, as if from a reservoir, and the interface energy includes what that gained; had the two crystals been their only source, with pure elements left over, the same cells would give 1.58 J/m², or less if those elements reacted in turn"]}, "run_times": ["structure search with the learned potential PET-MAD (241 atoms): 1,098 s on 16 vCPUs (AMD EPYC).", "r²SCAN relaxation in our DFT code (241 atoms): 1,010 s on 16 vCPUs (AMD EPYC).", "r²SCAN single point in our DFT code (241 atoms): 830 s on 60 vCPUs (Intel Xeon)."]}